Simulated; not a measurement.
{"formula": "Sr2BiIn3O8", "space_group": "R3m", "property": "lattice thermal conductivity", "of": {"temperature_K": 300}, "method": {"name": "the phonons' Boltzmann equation with three-phonon, four-phonon and isotope scattering, and wave-like tunnelling between branches, on forces from r²SCAN", "program": "The DFT code, phono3py 4.13 and FourPhonon 1.3, with our own scripts for the force constants", "known_error": "In our test of r²SCAN near 300 K on 44 crystals that are bonded in three dimensions, it lay typically 13% above single crystals' measured values and 50% above polycrystals', and one in ten was off by a factor of 2."}, "notes": ["The crystal is taken as perfectly ordered, and any mixing of its elements on one kind of site, as in a solid solution, would usually lower the conductivity, and greatly if their masses differ widely.", "The conductivity is a mean over directions, for the perfect lattice as it is at 0 K, whether or not that survives to this temperature.", "The force constants were fitted to the forces in 100 randomly displaced supercells, with Born charges found by perturbation theory with r²SCAN.", "The strongest bonds set the cubic forces' share, which says little of a loosely held atom.", "The carriers' medians are weighted by the heat that each mode carries, and that of the free path needn't be the product of the other two. These medians follow whichever modes still carry the heat, so more scattering can raise them.", "Branches are counted from the lowest at each wavevector.", "The phonons' mesh has 729 wavevectors, and a listed mode's share of the heat is that of all its equivalent wavevectors together. The modes nearest Γ also stand for the longer waves that the mesh misses, so their shares, and those of the lowest frequencies, depend on the mesh.", "Tunnelling between branches is in the conductivity, and is left out of the shares of the heat and of the medians.", "Wavevectors q are in the reciprocal axes of the conventional cell.", "The vibrations are calculated without spin–orbit coupling, which can shift them with such heavy atoms.", "The remaining notes are on the crystal's structure and ground state.", "With spin–orbit coupling a gap in r²SCAN is usually too narrow, so it needn't be nearer the real one than the gap without."], "structure": {"cell": {"a": 6.616, "c": 17.718}, "sites": [["Sr", "3a", 0, 0, 0], ["Sr", "3a", 0, 0, 0.3737], ["Bi", "3a", 0, 0, 0.6177], ["In", "9b", 0.1705, 0.8295, 0.8306], ["O", "3a", 0, 0, 0.232], ["O", "3a", 0, 0, 0.7783], ["O", "9b", 0.1505, 0.8495, 0.0975], ["O", "9b", 0.1705, 0.8295, 0.569]], "relaxed_in": "r²SCAN", "starting_structure": "a calculated one from the Alexandria database"}, "values": {"conductivity_W_per_m_K": 4.3, "conductivity_by_axis_W_per_m_K": {"a": 4.6, "b": 4.6, "c": 3.8}, "isotopically_pure_conductivity_W_per_m_K": 4.3, "conductivity_in_100_nm_grains_W_per_m_K": 2.7, "conductivity_by_axis_within_one_100_nm_grain_W_per_m_K": {"a": 2.9, "b": 2.9, "c": 2.3}, "frequency_below_which_heat_is_carried_in_100_nm_grains_cm-1": {"50%": 51, "90%": 159}, "percent_of_heat_by_the_lowest_three_branches_in_100_nm_grains": 70, "lattice_thermal_diffusivity_mm2_per_s": 2.0, "isochoric_heat_capacity_MJ_per_m3_K": 2.17, "heat_carriers": {"median_free_path_nm": 57, "median_speed_km_per_s": 2.2, "median_lifetime_ps": 22, "percent_of_heat_capacity_that_carries_half_the_heat": 0.61}, "frequency_below_which_heat_is_carried_cm-1": {"50%": 39, "90%": 129}, "percent_of_heat_by_frequency_cm-1": {"0 to 20": 13, "20 to 40": 42, "40 to 60": 22, "60 to 80": 7, "80 to 100": 3, "100 to 120": 3, "120 to 140": 3, "140 to 160": 3, "160 to 180": 1, "180 to 200": 1, "over 200": 4}, "percent_of_heat_by_branch": {"1": 26, "2": 31, "3": 25, "4": 1, "5": 1, "6": 2, "7 to 42": 14}, "modes_that_carry_the_most_heat": [{"branch": 3, "at": "q = (1/9, 0, 0)", "equivalent_wavevectors": 6, "frequency_cm-1": 32, "speed_km_per_s": 4.8, "lifetime_ps": 55, "percent_of_heat": 8.7}, {"branch": 1, "at": "q = (1/9, 0, 0)", "equivalent_wavevectors": 6, "frequency_cm-1": 11, "speed_km_per_s": 1.8, "lifetime_ps": 170, "percent_of_heat": 3.5}, {"branch": 2, "at": "q = (1/9, 0, 1/3)", "equivalent_wavevectors": 6, "frequency_cm-1": 24, "speed_km_per_s": 2.7, "lifetime_ps": 76, "percent_of_heat": 3.3}, {"branch": 3, "at": "q = (0, 1/9, 1/3)", "equivalent_wavevectors": 6, "frequency_cm-1": 39, "speed_km_per_s": 4.1, "lifetime_ps": 32, "percent_of_heat": 3.2}, {"branch": 3, "at": "q = (1/9, 0, 1/3)", "equivalent_wavevectors": 6, "frequency_cm-1": 40, "speed_km_per_s": 4.0, "lifetime_ps": 29, "percent_of_heat": 2.9}, {"branch": 2, "at": "q = (1/9, 0, 0)", "equivalent_wavevectors": 6, "frequency_cm-1": 15, "speed_km_per_s": 2.4, "lifetime_ps": 71, "percent_of_heat": 2.6}, {"branch": 2, "at": "q = (0, 1/9, 1/3)", "equivalent_wavevectors": 6, "frequency_cm-1": 24, "speed_km_per_s": 2.5, "lifetime_ps": 70, "percent_of_heat": 2.6}, {"branch": 1, "at": "q = (1/9, 1/9, 1/3)", "equivalent_wavevectors": 12, "frequency_cm-1": 29, "speed_km_per_s": 2.6, "lifetime_ps": 35, "percent_of_heat": 2.3}], "heat_capacity_weighted_anharmonic_linewidth_percent_of_frequency": 2.6, "cubic_forces_at_classical_thermal_displacements_percent_of_harmonic": 18, "four_phonon_percent_of_heat_carrying_phonons_scattering": 5, "tunnelling_percent_of_conductivity": 7}, "ground_state": {"method": "r²SCAN", "program": "dft", "energy_above_hull_meV_per_atom": 97, "magnetic_order": "none"}, "notes_on_the_results": {"notes": ["The conductivity would be 5% higher without four-phonon scattering, and unchanged in the relaxation-time approximation.", "Our own correction for the longest sound waves, which phono3py's mesh samples poorly, gives 14% of the conductivity.", "The grains' walls are taken to scatter every phonon. The conductivity in grains includes 0.32 W/(m K) of tunnelling, which was calculated again with the walls' scattering added to the modes' widths. The values by axis within one grain include tunnelling.", "Tunnelling isn't calculated again for the mean values without four-phonon scattering and with one isotope of each element, but is held at 0.32 W/(m K).", "By the fitted force constants, the lowest optical mode at Γ is 84 cm⁻¹, moving the atoms mostly perpendicular to c, with 92% of its kinetic energy on In; and the lowest mode of the waves that double the cell, at q = (0, 0, 3/2), is 38 cm⁻¹, moving the atoms mostly perpendicular to c, with 51% of its kinetic energy on In, 29% on Bi and 15% on O. Under 40 cm⁻¹ the fit can be off by tens of cm⁻¹, and can hide a weak instability. A mode can be low because its atoms are heavy, so these shares needn't show which atom is held most loosely.", "A separate calculation of its harmonic spectrum, by frozen waves, found no imaginary mode at its own wavevectors.", "The remaining notes are on the crystal's structure and ground state.", "Without spin–orbit coupling, a wide gap in r²SCAN of an oxide of Bi is typically within about 10% of the measured edge of absorption."]}, "run_times": {"this_property": ["Drawing of randomly displaced supercells: 2 s on 4 vCPUs (AMD EPYC).", "r²SCAN single point, 50 runs: from 8 s (42 atoms, 12 k-points) to 26 s (70 atoms, 4 k-points) on 16 vCPUs, summing to 9.6 min.", "r²SCAN single point, 54 runs: from 11 s (42 atoms, 4 k-points) to 24 s (56 atoms, 4 k-points) on 4 vCPUs, summing to 16 min.", "r²SCAN DFPT permittivity and Born charges with their ground state (14 atoms, 4×4×4 k-mesh, further k-points of its own for the field's response): 17 s on 16 vCPUs (AMD EPYC).", "phono3py and FourPhonon, phonon Boltzmann transport with three-phonon scattering and randomly sampled four-phonon processes, after a fit of force constants to given forces (14 atoms, 729 three-phonon q-points): 5.0 min on 16 vCPUs (Intel Xeon).", "Together these used 5.0 vCPU-hours."]}}